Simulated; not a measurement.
{"formula": "ZnFeNpO6", "space_group": "P-31c", "property": "refractive index and optical absorption", "method": {"name": "r²SCAN+U by independent particles, moved to HSE06's gap, without excitons, local fields, phonons or spin–orbit coupling", "program": "dft", "known_error": "We have no test on magnets, and in our tests on 54 other crystals with direct gaps over 1.2 eV, it missed the refractive index measured below the gap by 3% on average."}, "notes": ["Spin–orbit coupling, which is left out, narrows the band gap by an estimated 0.16 eV, and may move the onsets by as much.", "The onsets share the error of HSE06's gap. In our tests on 44 magnetic insulators of 3d metals, HSE06 missed the measured gap, mostly an edge of absorption, by 0.7 eV on average, and was usually too wide.", "The remaining notes are on the crystal's structure and ground state.", "In our tests on oxides, the gap in r²SCAN with a U missed measured ones by 0.5 eV on average, and was about as often too wide as too narrow.", "With spin–orbit coupling a gap in r²SCAN+U is usually too narrow, so it needn't be nearer the real one than the gap without.", "r²SCAN+U can choose the wrong magnetic order, or give one to a crystal that really has none."], "caution": "Some of these results are doubtful; see the notes after them.", "structure": {"cell": {"a": 5.164, "c": 8.951}, "sites": [["Zn", "2c", "1/3", "2/3", 0.25], ["Fe", "2b", 0, 0, 0], ["Np", "2d", "2/3", "1/3", 0.25], ["O", "12i", 0.0114, 0.3338, 0.627]], "relaxed_in": "r²SCAN+U (U = 2.5 eV on Fe)", "starting_structure": "a calculated one from the Alexandria database"}, "values": {"refractive_index_at_long_wavelengths": 2.47, "electronic_permittivity": 6.09, "refractive_index_at_589_nm": 2.66, "refractive_index_at_589_nm_by_polarisation": {"across c": 2.71, "along c": 2.56}, "birefringence_at_long_wavelengths": 0.12, "birefringence_at_589_nm": 0.155, "abbe_number": null, "onset_of_direct_absorption_at_1_per_μm_eV": 2.56, "onset_above_band_gap_eV": 0.02, "onset_of_direct_absorption_at_10_per_μm_eV": 3.29, "direct_absorption_at_589_nm_per_μm": 0, "efficiency_of_an_ideal_solar_cell_0.5_μm_thick_by_direct_absorption_percent": 11.1}, "ground_state": {"method": "r²SCAN+U", "program": "dft", "energy_above_hull_meV_per_atom": 128, "magnetic_order": "antiferromagnetic"}, "notes_on_the_results": {"notes": ["Every transition is moved up by 1.59 eV, which makes the least direct gap 2.54 eV, as in HSE06. That is also its band gap.", "The transition across r²SCAN+U's least direct gap is forbidden or nearly so: its Kane energy 2|p|²/m is under 0.01 eV. The first transition at that point whose mean Kane energy is 1 eV or more lies 2.92 eV higher.", "The polarisations' onsets lie close together: their spread, from where one reaches 1 per μm to where all do, is 0.04 eV.", "Up to 10 eV, the mean ε₂, smoothed by 0.1 eV, has peaks of 7.0 at 3.9 eV, 6.9 at 4.4 eV, 5.8 at 5.3 eV and 6.8 at 7.1 eV.", "The mean index rises by 0.2837 from 656 to 486 nm, for an Abbe number of 5.9, which doesn't count, since the crystal absorbs at or near those wavelengths.", "Sunlight (AM1.5G) offers 5.7 mA/cm² above the band gap of 2.54 eV, of which a film 500 nm thick on a mirror, with no reflection at its front, absorbs 5.4. With only the radiative loss of a perfect absorber with that gap, a film's efficiency would be 11.1%. That is as uncertain as the absorption near the edge.", "The shift exceeds the gap that it corrects, so the strength of the absorption near the edge is uncertain. Where that absorption is strong, the index is uncertain too, even at long wavelengths. In a magnet one shift for all transitions is crude, and those within an ion's own shell, which colour many such crystals, are missing. If p, d or f levels of Np form a band edge, spin–orbit coupling mixes them, which can brighten a weak or forbidden transition, though not one that parity forbids. r²SCAN+U misplaces the f levels of Np, so the transitions from or to them are unreliable.", "The order of its spins splits polarisations that the given structure makes alike, so the spread of the onsets is unsure, and the birefringence may owe something to that order.", "The remaining notes are on the crystal's structure and ground state.", "The ground state's band edges weren't searched for again with spin–orbit coupling, so its gap with that may be too wide."]}, "run_times": {"this_property": ["HSE06 single point with band energies (36 atoms, 16 k-points, bands at 8 k-points, spin-polarised): 23 min on 16 vCPUs (Intel Xeon).", "r²SCAN+U single point with independent-particle optics, 2 runs (36 atoms, 160 k-points, spin-polarised): 2.4 min (1 k-point for the optics, 113 empty bands) and 97 min (163 empty bands, k·p interpolation between the k-points) on 16 vCPUs (Intel Xeon).", "Together these used 33 vCPU-hours."]}}